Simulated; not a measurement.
{"formula": "B2CS", "space_group": "I-42d", "property": "dielectric response", "method": {"name": "r²SCAN perturbation theory, at 0 K", "program": "dft", "known_error": "In our tests against measurements, in r²SCAN, electronic permittivities of main-group and closed-shell compounds were typically 4% too high (65 crystals), and static ones under 20 were 4% off (85, mostly measured at room temperature)."}, "notes": ["The indices and the reflectance, at normal incidence, hold well below the gap and above the vibrations, and the polarisability is by Clausius and Mossotti's relation. A single permittivity is a mean over directions, and the single index and the reflectance follow from the mean electronic permittivity. The principal indices are listed lowest first, and the birefringence is their spread.", "Tensors have x along a and y in the plane of a and b, and a Born tensor is that of the atom at its site's listed position, with a row for each direction of the field.", "The listed frequencies are harmonic, at Γ and transverse, with each degenerate set given once. Stability away from Γ wasn't calculated.", "The static permittivity is for a cell that keeps its shape, so it leaves out any part from a piezoelectric strain.", "The remaining notes are on the crystal's structure and ground state.", "The gap in r²SCAN is typically 20 to 30% too narrow, by our tests."], "caution": "Some of these results are doubtful; see the notes after them.", "values": {"static_permittivity": 8.91, "electronic_permittivity": 7.43, "ionic_permittivity": 1.48, "refractive_index": 2.73, "principal_refractive_indices": [2.647, 2.765, 2.765], "birefringence": 0.118, "reflectance_below_the_gap": 0.215, "electronic_polarisability_Å3_per_formula_unit": 5.75, "static_permittivity_tensor": [[9.28, 0, 0], [0, 9.28, 0], [0, 0, 8.17]], "electronic_permittivity_tensor": [[7.65, 0, 0], [0, 7.65, 0], [0, 0, 7.01]], "born_charges_e": [{"site": "B", "mean": 1.48, "tensor": [[1.75, 0, 0], [0, 1.39, -0.27], [0, -0.36, 1.29]]}, {"site": "C", "mean": -2.14, "tensor": [[-2.19, -0.03, 0], [0.03, -2.19, 0], [0, 0, -2.04]]}, {"site": "S", "mean": -0.82, "tensor": [[-0.96, -0.04, 0], [0.04, -0.96, 0], [0, 0, -0.54]]}], "infrared_active_frequencies_cm-1": [404, 518, 549, 609, 651, 740, 810, 967, 1012], "permittivity_that_each_adds": [0.0, 0.01, 0.01, 0.06, 0.15, 0.15, 0.24, 0.62, 0.23], "other_optical_frequencies_cm-1": [470, 690, 719, 729, 864, 930], "highest_polar_longitudinal_frequency_cm-1": 1064}, "structure": {"cell": {"a": 4.149, "c": 8.201}, "sites": [["B", "8d", 0.1853, 0.25, 0.125], ["C", "4a", 0, 0, 0], ["S", "4b", 0, 0, 0.5]], "relaxed_in": "r²SCAN", "starting_structure": "a calculated one from the Alexandria database"}, "ground_state": {"method": "r²SCAN", "program": "dft", "energy_above_hull_meV_per_atom": 75, "magnetic_order": "none"}, "notes_on_the_results": {"notes": ["The k-mesh may be coarse for the vibrations. It wasn't refined further, since a small error in their forces would change the static permittivity by under 4%.", "Of the 1.48 that the ions add to the mean permittivity, 0.62 comes from the vibration at 967 cm⁻¹ (kinetic energy 59% C and 41% B), 0.24 from that at 810 cm⁻¹ (72% C and 28% B) and 0.23 from that at 1012 cm⁻¹ (50% C and 50% B). The lowest vibration that adds 0.1 or more is at 651 cm⁻¹ (69% B and 26% C), and adds 0.15. The polar vibrations' mean frequency, weighted by what each adds and taken over inverse squares, is 843 cm⁻¹.", "The lowest optical vibration's kinetic energy is 87% S and 10% B, and the highest one's 50% C and 50% B."]}, "run_times": {"this_property": ["r²SCAN DFPT Γ-point phonons, permittivity and Born charges with their ground state (8 atoms, 200 k-points, 11×11×11 k-mesh for the density and further k-points of its own for the field's response): 18 s on 16 vCPUs (AMD EPYC)."]}}